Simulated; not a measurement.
{"material": "amorphous Sb₁₅Se₇₅Te₁₀", "nominal_atomic_percent": {"Sb": 15.0, "Se": 75.0, "Te": 10.0}, "how_its_cells_were_made": "A learned potential (a NEP) cooled 6 melts of about 100 atoms (starting temperature 1200 K) at 0.7 K/ps, under 0.3 GPa, and another, PET-MAD, annealed them. VASP, in r²SCAN+rVV10 without spin, then relaxed each glass's atoms and volume at 0 K. The melts were cooled under a load, which was chosen to bring six trial glasses near their measured densities. So fast a quench leaves more disorder than a real glass has, and the composition may really crystallise or unmix.", "cell": "Number 2 of 6. One cell's values scatter about the glass's.", "atoms_in_the_cell": {"Sb": 16, "Se": 77, "Te": 10}, "structure": {"method": "A learned potential's quench, last relaxed in r²SCAN+rVV10 by our DFT code.", "cubic_cell_side_angstrom": 14.692, "positions_angstrom": {"Sb": [[12.45, 5.96, 1.06], [1.7, 10.86, 6.18], [7.21, 4.21, 6.11], [4.13, 9.81, 3.56], [3.23, 5.56, 5.2], [2.57, 9.49, 10.28], [4.33, 12.49, 9.34], [10.8, 11.15, 13.92], [1.18, 13.54, 11.37], [8.86, 0.47, 11.08], [13.88, 10.41, 12.16], [2.9, 1.4, 8.96], [3.12, 2.97, 2.31], [7.53, 8.19, 1.38], [0.48, 6.3, 9.44], [9.21, 8.33, 4.4]], "Se": [[5.89, 9.17, 12.67], [11.53, 1.94, 5.56], [11.55, 6.46, 11.83], [9.69, 14.3, 0.38], [2.34, 4.57, 10.05], [3.76, 14.16, 11.32], [7.79, 1.87, 12.99], [13.86, 13.09, 4.89], [12.89, 6.55, 6.87], [4.31, 10.97, 5.92], [4.76, 7.28, 3.87], [10.07, 12.31, 5.01], [11.21, 0.88, 12.08], [13.77, 1.51, 5.83], [2.45, 8.18, 7.88], [10.09, 8.45, 1.74], [9.86, 4.56, 7.03], [12.44, 12.62, 12.61], [1.54, 9.78, 3.76], [10.83, 3.14, 11.4], [8.84, 5.78, 8.8], [7.83, 8.78, 6.68], [4.84, 8.43, 7.84], [13.17, 7.15, 3.22], [11.89, 14.27, 1.43], [9.3, 8.03, 8.33], [7.23, 13.77, 3.31], [12.09, 10.16, 7.08], [0.01, 6.32, 14.45], [1.18, 13.46, 6.07], [8.09, 11.71, 10.08], [12.03, 9.91, 10.37], [8.47, 12.69, 1.58], [12.5, 9.2, 14.03], [0.04, 3.47, 6.94], [0.5, 0.41, 9.37], [8.28, 2.34, 4.54], [7.36, 9.94, 3.45], [11.37, 10.31, 4.78], [13.82, 8.65, 6.49], [0.86, 7.91, 11.46], [11.58, 11.79, 1.77], [13.88, 11.19, 1.68], [3.64, 5.3, 13.07], [8.18, 12.87, 12.15], [7.8, 6.05, 3.64], [2.19, 2.61, 6.67], [5.39, 7.07, 9.7], [6.77, 13.19, 8.8], [2.52, 10.79, 13.0], [13.01, 3.59, 2.21], [9.57, 4.88, 2.66], [5.46, 14.62, 0.0], [6.57, 4.17, 0.59], [1.1, 11.41, 9.38], [0.19, 1.24, 12.19], [9.68, 7.74, 12.48], [9.83, 12.38, 7.34], [10.63, 1.39, 7.76], [7.83, 6.3, 12.1], [4.81, 11.33, 12.64], [1.4, 3.2, 0.14], [1.81, 1.0, 3.4], [0.22, 1.26, 14.6], [4.04, 3.01, 12.71], [12.43, 2.17, 0.51], [14.15, 4.62, 11.17], [6.7, 2.15, 7.73], [7.3, 0.66, 5.93], [7.67, 9.87, 14.02], [1.13, 7.98, 1.08], [12.12, 7.62, 9.84], [3.47, 14.0, 3.37], [14.58, 13.24, 2.62], [4.86, 3.67, 4.57], [1.57, 4.75, 3.37], [3.85, 14.2, 7.42]], "Te": [[6.19, 3.09, 11.33], [12.6, 3.3, 9.56], [3.26, 8.5, 14.53], [8.61, 5.46, 14.53], [4.54, 5.78, 0.78], [4.59, 4.83, 8.8], [11.72, 13.86, 8.22], [11.45, 5.86, 4.78], [3.62, 13.06, 1.08], [6.43, 1.14, 1.98]]}}, "density": {"method": "The volume that VASP's r²SCAN+rVV10 gave after the learned potential's quench.", "known_error": "It was about 4% under the measured density in 32 chalcogenide glasses and films.", "g_per_cm3": 4.87}, "thermal_conductivity": {"method": "Calculated by the harmonic theory of Allen and Feldman, in r²SCAN+rVV10 without spin, by our plane-wave PAW DFT code. That relaxed the cell's atoms again at its volume, to 0.003 eV/Å, and found its force constants by perturbation theory, at 300 eV and Γ. They were interpolated to 4×4×4 wavevectors. The long-ranged forces of the Born charges are left out in this cell, where the filled and empty levels at that k-point, which may be a defect's, lie within 0.5 eV, and the levels there are smeared by 0.05 eV. A mode's diffusivity sums its couplings to the others by the heat flux, and we gave that sum's delta function a Gaussian's standard deviation of 0.31 meV, which is four spacings of the lower half of the modes. The modes have Bose–Einstein statistics, and the structure is frozen at every temperature. Anharmonicity, the long free paths of sound waves, any electrons' heat and a film's interfaces are left out.", "known_error": "It usually reads low, and it failed its check on changes. For about 35 chalcogenide glasses and films at room temperature, it gave a median of about 0.75 of the measured value, and 0.6 to 1.15 for eight in ten. Most bulk selenides read about 0.7, as did Ge₂Sb₂Te₅, the best-measured film, while one laboratory's films and two Te-rich glasses mostly read high. It followed the changes among bulk Ge–Ga–Se glasses, but among like tellurides it did worse than assuming none. Other temperatures are unchecked, and many such glasses soften or crystallise below 600 K.", "at_300_k_w_per_m_k": 0.148, "along_x_y_and_z_at_300_k_w_per_m_k": [0.159, 0.151, 0.135], "by_temperature_w_per_m_k": {"100 K": 0.138, "150 K": 0.144, "200 K": 0.147, "250 K": 0.148, "300 K": 0.148, "400 K": 0.149, "500 K": 0.149, "600 K": 0.15}}, "run_times": ["r²SCAN+rVV10 relaxation, perturbation theory and Allen–Feldman sums in our DFT code (103 atoms): 2,988 s on 16 vCPUs (AMD EPYC)."]}